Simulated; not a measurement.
{"material": "amorphous Si₈₉Ti₁₁ oxide", "nominal_atomic_percent": {"O": 66.67, "Si": 29.67, "Ti": 3.67}, "how_its_cells_were_made": "The learned potential PET-MAD-S 1.6 cooled 6 melts of about 100 atoms (starting temperature 4400 to 4500 K) at 96 to 99 K/ps, with its pressure corrected to DFT's, to 45% of their starting temperature, and then to 300 K in a few ps. VASP, in r²SCAN+rVV10 without spin, then relaxed each glass's atoms and volume at 0 K. Springs kept the hot anions from pairing. So fast a quench leaves more disorder than a real glass has, and the composition may really crystallise or unmix.", "cell": "Number 1 of 6. One cell's values scatter about the glass's.", "atoms_in_the_cell": {"O": 68, "Si": 30, "Ti": 4}, "structure": {"method": "A learned potential's quench, last relaxed in r²SCAN+rVV10 by our DFT code.", "cubic_cell_side_angstrom": 11.414, "positions_angstrom": {"O": [[0.62, 9.13, 6.75], [3.5, 2.28, 1.01], [7.77, 3.9, 9.89], [6.41, 3.6, 4.89], [10.71, 8.31, 8.84], [5.02, 2.09, 3.12], [4.54, 8.54, 4.34], [5.58, 2.56, 10.49], [6.2, 4.68, 0.43], [6.45, 10.28, 0.76], [1.25, 6.85, 8.04], [5.4, 4.83, 9.23], [3.01, 5.3, 8.27], [2.58, 4.46, 11.16], [8.86, 10.83, 0.54], [11.11, 1.51, 3.09], [10.3, 4.1, 11.07], [9.31, 6.13, 10.39], [6.93, 5.95, 6.07], [3.56, 4.6, 2.21], [1.9, 8.95, 4.49], [10.76, 9.35, 11.21], [9.14, 11.36, 4.2], [2.41, 1.28, 3.14], [5.1, 0.51, 8.21], [4.49, 1.96, 5.65], [7.72, 9.2, 10.15], [0.54, 6.23, 10.84], [0.29, 11.03, 4.75], [3.14, 7.23, 10.36], [9.29, 1.91, 7.83], [9.62, 10.64, 8.95], [10.79, 10.49, 2.27], [3.0, 7.09, 6.03], [10.32, 3.78, 5.9], [2.39, 11.41, 7.35], [2.59, 0.91, 9.78], [7.32, 7.26, 8.38], [5.12, 6.66, 1.76], [0.47, 2.83, 7.37], [10.34, 6.12, 1.54], [8.45, 8.04, 6.05], [4.04, 9.18, 0.33], [7.71, 6.31, 1.91], [1.18, 2.99, 4.61], [10.63, 8.75, 4.61], [6.88, 9.93, 4.55], [4.74, 4.71, 6.61], [7.45, 0.34, 9.89], [6.63, 7.03, 11.01], [7.95, 11.14, 6.65], [9.34, 6.69, 3.91], [6.89, 1.13, 4.69], [10.66, 6.91, 6.42], [5.04, 5.66, 4.19], [2.95, 9.65, 9.28], [5.93, 8.4, 6.5], [9.9, 4.37, 8.44], [3.88, 2.8, 8.33], [1.29, 3.34, 1.94], [5.25, 8.52, 9.42], [4.76, 0.05, 10.81], [1.44, 4.99, 6.11], [0.64, 10.64, 9.3], [2.92, 6.84, 3.34], [4.26, 11.26, 1.98], [4.67, 10.63, 5.82], [9.23, 8.46, 1.81]], "Si": [[2.71, 3.69, 1.19], [9.15, 6.93, 2.3], [9.74, 7.55, 5.21], [3.85, 8.71, 10.2], [4.86, 10.55, 0.67], [7.16, 7.4, 6.78], [10.25, 3.14, 7.44], [9.22, 4.56, 9.88], [10.63, 0.03, 3.58], [9.92, 9.77, 1.13], [0.55, 9.5, 5.17], [3.09, 7.87, 4.57], [6.23, 3.99, 10.39], [10.54, 5.7, 0.01], [5.53, 9.4, 5.29], [2.23, 6.05, 6.99], [5.69, 2.17, 4.59], [4.36, 4.28, 8.12], [0.03, 7.82, 7.52], [0.56, 3.64, 5.93], [6.75, 7.98, 9.73], [1.12, 2.27, 3.17], [2.14, 11.04, 8.93], [3.82, 1.36, 2.32], [5.8, 4.99, 5.43], [7.56, 10.58, 11.02], [6.43, 6.2, 0.94], [4.17, 5.93, 2.85], [10.79, 9.74, 9.63], [7.75, 11.23, 5.03]], "Ti": [[8.43, 0.35, 8.31], [2.11, 5.85, 10.08], [4.39, 1.41, 9.66], [4.04, 0.59, 6.79]]}}, "density": {"method": "The volume that VASP's r²SCAN+rVV10 gave after the learned potential's quench.", "known_error": "It was 4% from the measured density (root mean square) in 45 oxide glasses and dense films.", "g_per_cm3": 2.37}, "thermal_conductivity": {"method": "Calculated by the harmonic theory of Allen and Feldman, in r²SCAN+rVV10 without spin, by our plane-wave PAW DFT code. That relaxed the cell's atoms again at its volume, to 0.003 eV/Å, and found its force constants by perturbation theory, at 500 eV and Γ. They were interpolated to 4×4×4 wavevectors, with the long-ranged forces of the Born charges. A mode's diffusivity sums its couplings to the others by the heat flux, and we gave that sum's delta function a Gaussian's standard deviation of 1.4 meV, which is four spacings of the lower half of the modes. The modes have Bose–Einstein statistics, and the structure is frozen at every temperature. Anharmonicity, the long free paths of sound waves, any electrons' heat and a film's interfaces are left out.", "known_error": "It usually reads low, and it failed its check on films. For about 55 bulk oxide glasses at room temperature, it gave a median 0.8 of the measured value, and 0.65 to 1.1 for eight in ten. About a quarter of those were measured as diffusivities, which we multiplied by our own heat capacities. For 19 oxide and nitride films the median was 0.8 too, but that range was 0.5 to 1.6, and it predicted the changes between one laboratory's films no better than assuming none. In–Zn and In–Ga–Zn oxides read 0.45 to 0.75, and no oxide of Hf or Zr could be checked. Other temperatures are nearly unchecked, and the cold values can be much lower still, as Si₃N₄'s was at 100 K.", "at_300_k_w_per_m_k": 0.957, "along_x_y_and_z_at_300_k_w_per_m_k": [1.02, 0.889, 0.961], "by_temperature_w_per_m_k": {"100 K": 0.5, "150 K": 0.681, "200 K": 0.804, "250 K": 0.891, "300 K": 0.957, "400 K": 1.05, "500 K": 1.11, "600 K": 1.14}}, "dielectric_response": {"method": "Perturbation theory in r²SCAN+rVV10 by our DFT code, on a shifted 2×2×2 mesh, with the ions' part from the harmonic modes at Γ. One soft mode can dominate that part in a cell.", "known_error": "These weren't themselves checked against measurements. In 356 oxide cells both constants were a median 2% above those of a method in VASP, whose static constant erred by about 25% against measured oxides. That one was 1.6 to 1.8 times too high for five of nine films with much La or Zr, and only 0.4 to 0.6 of the four highest measured constants, those of Nb₂O₅, SrTa₂O₆, LaLuO₃ and a bismuth borate.", "electronic_dielectric_constant": 2.37, "static_dielectric_constant": 4.57, "mean_born_charges_e": {"O": -1.69, "Si": 3.32, "Ti": 3.85}}, "run_times": ["r²SCAN+rVV10 relaxation, perturbation theory with a field and Allen–Feldman sums in our DFT code (102 atoms): 474 s on 16 vCPUs (AMD EPYC)."]}